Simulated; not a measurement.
{"formula": "Mo2Rh4Pt3", "space_group": "C2/m", "property": "Bader charges", "method": {"name": "r²SCAN, with Bader's analysis of the density", "program": "our DFT code", "known_error": "In our tests on over 100 crystals, our DFT code's and VASP's mean charges of an element differed by 0.01 e in the median, and by about 0.3 e at most, in perchlorates, where our DFT code's match a calculation with all the electrons."}, "notes": ["Sites are numbered by element in the order of the structure's list, and are given only where an element's atoms differ by 0.05 e or more.", "A Bader charge is not an oxidation state: in a salt it's usually smaller, and in an alloy it also counts how the atoms share the space.", "Our own script averages the atoms' charges, and gives any maximum of the density on a bond between two like atoms of a non-metal or metalloid to those atoms.", "Electrons between the atoms, as in an electride, count as an atom's unless the density has a maximum there.", "The values leave out spin–orbit coupling."], "structure": {"cell": {"a": 11.66, "b": 3.886, "c": 6.109, "beta": 108.43}, "sites": [["Mo", "4i", 0.3337, 0, 0.9957], ["Rh", "4i", 0.2185, 0, 0.3161], ["Rh", "4i", 0.4431, 0, 0.6749], ["Pt", "2a", 0, 0, 0], ["Pt", "4i", 0.1148, 0, 0.6688]], "relaxed_in": "r²SCAN", "starting_structure": "a calculated one from the Alexandria database"}, "values": {"mean_charges_e": {"Mo": 1.02, "Rh": -0.11, "Pt": -0.53}, "charges_of_unlike_sites_e": {"Rh1": -0.16, "Rh2": -0.07, "Pt1": -0.49, "Pt2": -0.55}, "mean_basin_volumes_Å3": {"Mo": 12.3, "Rh": 14.3, "Pt": 16.4}}, "ground_state": {"method": "r²SCAN", "program": "our DFT code", "energy_above_hull_meV_per_atom": 63, "magnetic_order": "none"}, "run_times": {"this_property": ["Our DFT code, r²SCAN single point with Bader charges (9 atoms, 784 k-points): 13 s on 16 vCPUs (AMD EPYC)."]}}